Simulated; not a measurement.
{"formula": "Sr3Mn2Cu2As4", "space_group": "P-3m1", "property": "magnetic ordering temperature, exchange couplings and magnons", "method": {"name": "r²SCAN linear response, with a classical Monte Carlo", "program": "The DFT code and UppASD 6.0.2", "known_error": "On insulators it came within a fifth of the measured ordering temperature for 10 of 16 in our first test, but within a quarter for only 3 of 11 in a second, where it gave 0.5 to 5 times the measured one."}, "notes": ["These values belong to the calculated collinear order, which may well not be the real one, and another order would have others.", "The spins are turned slightly, with all the electrons free to relax, and the energy is mapped on E = −Σ J e·e over pairs of unit vectors, so a positive J favours parallel spins.", "The response is on a k-mesh of 144 points, with 122 empty bands and a smearing of 0.05 eV.", "The model leaves out anisotropy, which can hold a collinear order against a small gain.", "The Curie–Weiss temperature is much rougher than an ordering temperature, and can have the wrong sign where couplings compete.", "A coupling's neighbours are the number of such pairs that an atom of its first site has, on average.", "With the same couplings, quantum spins S would have mean-field and Curie–Weiss temperatures (S + 1)/S times as large as these classical ones.", "For Cr, Mn, Fe and Ni, r²SCAN's couplings are about 1.1 to 1.7 times too strong (judging by Alaei et al., arXiv:2504.15764). Classical spins order too low, which partly hides that in the temperature.", "The remaining notes are on the crystal's structure and ground state.", "A non-collinear magnetic order, of which none was calculated, may be lower.", "r²SCAN can choose the wrong magnetic order, or give one to a crystal that really has none."], "caution": "Some of these results are doubtful; see the notes after them.", "structure": {"cell": {"a": 4.264, "c": 15.852}, "sites": [["Sr", "1a", 0, 0, 0], ["Sr", "2c", 0, 0, 0.2693], ["Mn", "2d", "1/3", "2/3", 0.4468], ["Cu", "2d", "1/3", "2/3", 0.8647], ["As", "2d", "1/3", "2/3", 0.1347], ["As", "2d", "1/3", "2/3", 0.6056]], "relaxed_in": "r²SCAN", "starting_structure": "a calculated one from the Alexandria database"}, "values": {"neel_temperature_K": null, "mean_field_temperature_K": null, "curie_weiss_temperature_K": -1540, "model_keeps_the_order": false, "magnon_bandwidth_meV": null, "mean_spins_with_what_they_induce_μB": {"Mn": 4.68}, "chief_couplings": [{"pair": "Mn–Mn", "distance_Å": 2.98, "neighbours": 3, "spins": "opposed", "J_meV": -84.0}, {"pair": "Mn–Mn", "distance_Å": 4.26, "neighbours": 6, "spins": "parallel", "J_meV": -21.5}, {"pair": "Mn–Mn", "distance_Å": 5.2, "neighbours": 3, "spins": "opposed", "J_meV": -5.3}]}, "ground_state": {"method": "r²SCAN", "program": "dft", "energy_above_hull_meV_per_atom": 0, "magnetic_order": "antiferromagnetic"}, "notes_on_the_results": {"notes": ["In this calculation it is an insulator, with a gap of 0.15 eV. That is judged on a k-mesh, between whose points so narrow a gap may close.", "All of one atom's couplings add up to: Mn +143 meV. In such a sum each counts as positive where it favours this order. The model fades them out between 7 and 14 Å, and each sum is of the faded ones, though the chief couplings are given whole. In the model, parallel spins lie 270 meV per spin above this order, with the structure held.", "Cooled in UppASD, the model ends in a spiral or canted state, 2.0 meV per spin below this order. That gain is 2.8% of the cooled state's energy. In that state the Mn–Mn pairs at 2.98 Å that are opposed in this order have a mean cosine of −0.79, and the Mn–Mn pairs at 4.26 Å that are parallel in this order have a mean cosine of +0.44.", "In a classical Monte Carlo (UppASD) the cooled state orders at 24 K, against 567 K in mean field. Since that state isn't the collinear order that was calculated, neither of its temperatures is given as a value. Couplings from small turns may not hold so far from the calculated order, so they suggest only that turning some spins would lower it. In one direction its order has next to no stiffness, since its layers or chains are hardly coupled or since couplings cancel, and a lone layer or chain of such spins never quite orders. So the Monte Carlo's figure is only an estimate: the temperature at which the order spreads across the finite sample that was simulated, or across one of its layers. Whether and where the real crystal orders would depend on its anisotropy and on quantum fluctuations, which are left out.", "The remaining notes are on the crystal's structure and ground state.", "Calculated moments can open a gap as narrow as this crystal's in one that is really a metal, as r²SCAN's do in TaSe₂, though a real gap may also be wider."]}, "run_times": {"this_property": ["r²SCAN single point (11 atoms, 98 k-points, spin-polarised, light settings): 39 s on 4 vCPUs (Intel Xeon).", "r²SCAN single point with exchange couplings (11 atoms, 144 k-points, spin-polarised): 4.1 min on 16 vCPUs (Intel Xeon).", "UppASD, classical Heisenberg Monte Carlo temperature scan with the model's ground state (2 spins and 78 couplings per cell, supercells of some thousands of spins): 23 s on 16 vCPUs (Intel Xeon).", "Together these used 75 vCPU-minutes."]}}